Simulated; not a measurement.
{"formula": "NaCdAlF6", "space_group": "Pnma", "property": "band gap", "method": {"name": "HSE06, without phonons or spin–orbit coupling, but for the values that name the coupling", "program": "dft"}, "notes": ["HSE06's band edges were sought on its k-mesh, at points where the ground state's bands lie at or near their edges, and where its own levels pointed to a narrower gap. So a place that symmetry doesn't fix is usually taken from those bands, and is only rough.", "Coordinates of k are in the reciprocal axes of the conventional cell."], "structure": {"cell": {"a": 12.444, "b": 3.643, "c": 9.906}, "sites": [["Na", "4c", 0.086, 0.25, 0.175], ["Cd", "4c", 0.3799, 0.25, -0.0019], ["Al", "4c", 0.1638, 0.25, 0.8182], ["F", "4c", 0.0252, 0.25, 0.8529], ["F", "4c", 0.0415, 0.25, 0.4003], ["F", "4c", 0.1436, 0.25, 0.6366], ["F", "4c", 0.1988, 0.25, 0.9949], ["F", "4c", 0.3081, 0.25, 0.7847], ["F", "4c", 0.334, 0.25, 0.3114]], "relaxed_in": "r²SCAN", "starting_structure": "a measured one from the Crystallography Open Database"}, "values": {"band_gap_eV": 7.12, "gap_type": "indirect", "valence_top_at": "near k = (0.06, 0.44, 0.17)", "conduction_bottom_at": "Γ", "least_direct_gap_eV": 7.15, "least_direct_gap_at": "Γ", "band_gap_with_spin_orbit_eV": 7.11}, "ground_state": {"method": "r²SCAN", "program": "dft", "energy_above_hull_meV_per_atom": 0, "band_gap_eV": 5.66, "magnetic_order": "none"}, "notes_on_the_results": {"notes": ["The gap with spin–orbit coupling is HSE06's, less the 0.01 eV that the coupling takes from the gap in r²SCAN on this structure."], "on_the_method": {"known_error": "In our tests on 19 halides to which it gave over 6 eV, HSE06 was 2 eV narrower than the measured gap on average."}}, "run_times": {"this_property": ["HSE06 single point with band energies (36 atoms, 12 k-points, bands at 6 k-points): 36 s on 16 vCPUs (AMD EPYC).", "r²SCAN+SOC single point with band energies (36 atoms, 20 k-points, with a search for the band edges over many further k-points): 27 s on 16 vCPUs (AMD EPYC).", "Together these used 17 vCPU-minutes.", "Of these, the runs added for a study of the band edges with spin–orbit coupling (methods run: r²SCAN+SOC) used 7.2 vCPU-minutes.", "A calculation may also rest on runs that weren't added for it."]}}